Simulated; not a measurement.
{"formula": "Cs2HgSiCl6", "space_group": "Fm-3m", "property": "relaxed structure and formation energy", "method": {"name": "r²SCAN+rVV10", "program": "dft"}, "notes": ["A learned potential took the relaxation's first steps, and DFT finished it. No distortion of lower symmetry was looked for, except any that an order of spins or orbitals brings, so the crystal may be unstable against one.", "The values with spin–orbit coupling rest on a further run, with no atom moved. All the others leave it out.", "The hull is built from a list of measured and predicted phases of these elements, in the same method. Most of those were relaxed by a learned potential and then loosely by DFT, which in a few left the potential's cell as it was.", "Our list of phases has no other structure of this formula, so none was compared.", "The gap of a halide in r²SCAN+rVV10 is typically 25 to 35% too narrow, by our tests."], "structure": {"cell": {"a": 10.689}, "sites": [["Cs", "8c", 0.25, 0.25, 0.25], ["Hg", "4a", 0, 0, 0], ["Si", "4b", 0.5, 0.5, 0.5], ["Cl", "24e", 0.2915, 0, 0]], "relaxed_in": "r²SCAN+rVV10", "before_relaxation": {"source": "a calculated one from the Alexandria database", "space_group": "Fm-3m", "cell": {"a": 11.072}, "sites": [["Cs", "8c", 0.25, 0.25, 0.25], ["Hg", "4a", 0, 0, 0], ["Si", "4b", 0.5, 0.5, 0.5], ["Cl", "24e", 0.2971, 0, 0]]}}, "values": {"formation_energy_eV_per_atom": -1.611, "energy_above_hull_meV_per_atom": 89, "cohesive_energy_eV_per_atom": 3.11, "band_gap_eV": 2.33, "gap_is_direct": false, "least_direct_gap_eV": 2.81, "density_g_per_cm3": 3.85, "volume_Å3_per_atom": 30.54, "magnetic_order": "none", "formation_energy_with_spin_orbit_eV_per_atom": -1.603, "band_gap_with_spin_orbit_eV": 2.3, "least_direct_gap_with_spin_orbit_eV": 2.79, "dimensions_of_bonding": 3, "is_polar": false, "nearest_neighbours_Å": {"Si–Cl": 2.23, "Hg–Cl": 3.12, "Cs–Cl": 3.81}, "neighbours": {"Cs": "12 Cl at 3.81 Å [distorted CsCl₁₂ cuboctahedron]", "Hg": "6 Cl at 3.12 Å [HgCl₆ octahedron]", "Si": "6 Cl at 2.23 Å [SiCl₆ octahedron]", "Cl": "1 Si at 2.23 Å, 1 Hg at 3.12 Å (Si–Cl–Hg 180°) and 4 Cs at 3.81 Å"}, "lowest_mixture_of_other_formulas": [{"formula": "Cs2SiCl6", "space_group": "Fm-3m", "share_of_atoms": 0.9, "formation_energy_eV_per_atom": -1.889, "structure_is_by_analogy": true}, {"formula": "Hg", "share_of_atoms": 0.1}], "energy_above_that_mixture_meV_per_atom": 89}, "notes_on_the_results": {"notes": ["Through its 6 Cl, Hg shares corners with 6 Si. Through its 6 Cl, Si shares corners with 6 Hg. That count leaves out Cs.", "The formation energy is relative to bcc Cs, solid Hg, diamond Si and Cl₂ molecules.", "No moments survive from a start with parallel spins.", "The band gap is indirect, from X to L. The least direct gap lies at L."], "on_the_method": {"known_error": "On compounds with a large volume per atom in our tests, it missed measured formation enthalpies by 0.06 eV per atom and volumes by 1.7% on average. Its competing phases and elements may have used any of our builds. Put on one zero, their energies agreed within 0.13 meV per atom in nine of ten, but about one magnetic run in fifty ended in another state."}}, "run_times": {"relaxation_and_ground_state": ["The learned potential PET-MAD, first guess at the structure, which DFT may not use (10 atoms): 15 s on 4 vCPUs (AMD EPYC).", "r²SCAN+rVV10 single point, 2 runs (10 atoms, 3×3×3 k-mesh): 6 s and 9 s (spin-polarised) on 4 vCPUs (Intel Xeon).", "r²SCAN+rVV10 relaxation (10 atoms, 3×3×3 k-mesh, 5 steps): 10 s on 4 vCPUs (Intel Xeon).", "r²SCAN+rVV10 relaxation (10 atoms, 5×5×5 k-mesh, 2 steps): 5 s on 16 vCPUs (Intel Xeon).", "r²SCAN+rVV10 single point with band energies, 4 runs (10 atoms, 3×3×3 k-mesh): from 6 s to 9 s (both of those: bands at 15 k-points) on 4 vCPUs (Intel Xeon), summing to 30 s.", "r²SCAN+rVV10+SOC single point with band energies (10 atoms, 3×3×3 k-mesh, bands at 8 k-points): 8 s on 16 vCPUs (Intel Xeon).", "Together these used 8.1 vCPU-minutes."]}}